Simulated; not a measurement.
{"formula": "Al2Te5", "space_group": "C2/m", "property": "electronic permittivity and Born charges", "method": {"name": "HSE06 perturbation theory, with the ions held, on the structure from r²SCAN+rVV10", "program": "dft", "known_error": "In our tests of HSE06 on 19 crystals without moments, the electronic permittivity was typically 2% from the measured one, and at worst 35% too low."}, "notes": ["The indices and the reflectance, at normal incidence, hold well below the gap and above the vibrations, and the polarisability is by Clausius and Mossotti's relation. A single permittivity is a mean over directions, and the single index and the reflectance follow from the mean electronic permittivity. The principal indices are listed lowest first, and the birefringence is their spread.", "Tensors have x along a and y in the plane of a and b, and a Born tensor is that of the atom at its site's listed position, with a row for each direction of the field. An element's sites are numbered in the structure's order.", "The structure's stability wasn't tested in HSE06.", "The values leave out spin–orbit coupling.", "The remaining notes are on the crystal's structure and ground state.", "Without spin–orbit coupling, a narrow gap in r²SCAN+rVV10 of a compound of Sb, Te, Hg or Tl can be too wide as well as too narrow."], "caution": "Some of these results are doubtful; see the notes after them.", "structure": {"cell": {"a": 13.706, "b": 4.168, "c": 9.944, "beta": 126.8}, "sites": [["Al", "4i", 0.3726, 0, 0.5972], ["Te", "2a", 0, 0, 0], ["Te", "4i", 0.182, 0, 0.607], ["Te", "4i", 0.4116, 0, 0.1242]], "relaxed_in": "r²SCAN+rVV10", "starting_structure": "a calculated one from the Materials Project"}, "values": {"electronic_permittivity": 9.92, "refractive_index": 3.15, "principal_refractive_indices": [2.549, 2.976, 3.795], "birefringence": 1.247, "reflectance_below_the_gap": 0.268, "electronic_polarisability_Å3_per_formula_unit": 40.6, "electronic_permittivity_tensor": [[7.44, 0, -1.15], [0, 14.4, 0], [-1.15, 0, 7.92]], "born_charges_e": [{"site": "Al", "mean": 2.22, "tensor": [[1.11, 0, -0.11], [0, 2.68, 0], [1.04, 0, 2.86]]}, {"site": "Te1", "mean": 3.35, "tensor": [[1.74, 0, -1.46], [0, 8.52, 0], [-2.43, 0, -0.22]]}, {"site": "Te2", "mean": -1.5, "tensor": [[-1.02, 0, 0.1], [0, -2.36, 0], [-0.37, 0, -1.11]]}, {"site": "Te3", "mean": -2.39, "tensor": [[-0.95, 0, 0.75], [0, -4.58, 0], [0.54, 0, -1.65]]}]}, "ground_state": {"method": "r²SCAN+rVV10", "program": "dft", "energy_above_hull_meV_per_atom": 0, "magnetic_order": "none"}, "notes_on_the_results": {"notes": ["The field's k-mesh was a little too coarse. So the response is corrected by two thirds of the change that r²SCAN shows from that mesh to a converged one, since HSE06's electronic permittivity changed by about that share in our tests. Uncorrected, its mean is 9.72.", "Light that passes straight through the layers has indices of 2.734 and 3.795, which differ by 1.062.", "Where the gap without exact exchange is narrow or closed, as it is here, HSE06's electronic permittivity can be far off."]}, "run_times": {"this_property": ["HSE06 single point (7 atoms, 24 k-points): 31 s on 16 vCPUs (AMD EPYC).", "HSE06 DFPT permittivity and Born charges with their ground state, 2 runs (7 atoms): 9.3 min (24 k-points) and 41 min (81 k-points) on 16 vCPUs.", "r²SCAN DFPT permittivity and Born charges with their ground state, 2 runs (7 atoms, 81 k-points): 84 s and 93 s (160-point k-mesh for the field's response in a reduced basis) on 16 vCPUs (AMD EPYC).", "Together these used 14 vCPU-hours."]}}